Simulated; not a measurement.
{"formula": "Rb3PbCl5", "space_group": "Pnma", "property": "refractive index and optical absorption", "method": {"name": "r²SCAN with spin–orbit coupling, by independent particles, with the shift that would give HSE06's gap without the coupling, and without excitons, local fields or phonons", "program": "dft", "known_error": "In our tests it missed 15 measured gaps of compounds of Tl, Pb or Bi by 0.4 eV on average, mostly too low, and eight refractive indices were 4% too high."}, "notes": ["Each transition is smeared by 0.1 eV, which limits how well an onset is placed.", "In our tests on five halides of Tl or Pb, HSE06's gap with the coupling was 0.4 to 1.0 eV narrower than the measured one.", "The remaining notes are on the crystal's structure and ground state.", "Without spin–orbit coupling, the gap in r²SCAN+rVV10 of a halide of Tl or Pb is typically about 10% too narrow.", "With spin–orbit coupling a gap in r²SCAN+rVV10 is usually too narrow, so it needn't be nearer the real one than the gap without."], "caution": "The crystal's structure or ground state is in some doubt; see the notes after the results.", "structure": {"cell": {"a": 8.517, "b": 15.721, "c": 8.269}, "sites": [["Rb", "4c", 0.0817, 0.25, 0.1392], ["Rb", "8d", 0.2397, 0.0466, 0.4695], ["Pb", "4c", 0.425, 0.25, 0.8552], ["Cl", "4c", 0.2256, 0.25, 0.521], ["Cl", "8d", 0.0549, 0.1152, 0.8228], ["Cl", "8d", 0.1089, 0.6238, 0.6301]], "relaxed_in": "r²SCAN+rVV10", "starting_structure": "a measured one from the Crystallography Open Database"}, "values": {"refractive_index_at_long_wavelengths": 1.77, "electronic_permittivity": 3.13, "refractive_index_at_589_nm": 1.81, "refractive_index_at_589_nm_by_polarisation": {"along a": 1.79, "along b": 1.83, "along c": 1.82}, "birefringence_at_long_wavelengths": 0.031, "birefringence_at_589_nm": 0.036, "abbe_number": 26, "onset_of_direct_absorption_at_1_per_μm_eV": 4.66, "onset_above_band_gap_eV": 0.01, "onset_of_direct_absorption_at_10_per_μm_eV": 4.67, "direct_absorption_at_589_nm_per_μm": 0, "efficiency_of_an_ideal_solar_cell_0.5_μm_thick_by_direct_absorption_percent": 0.0}, "ground_state": {"method": "r²SCAN+rVV10", "program": "dft", "energy_above_hull_meV_per_atom": 0, "magnetic_order": "none"}, "notes_on_the_results": {"notes": ["Every transition is moved up by 0.58 eV, which without the coupling would make the least direct gap 5.45 eV, as in HSE06. The coupling narrows r²SCAN's least direct gap by 0.79 eV, to 4.08 eV, which the shift makes 4.66 eV. It narrows r²SCAN's band gap by 0.77 eV, and the same change turns the 5.42 eV in HSE06 into 4.65 eV.", "All polarisations reach 1 per μm together, at 4.66 eV.", "Up to 12 eV, the mean ε₂, smoothed by 0.1 eV, has peaks of 2.1 at 4.9 eV, 3.8 at 7.0 eV and 3.0 at 10.0 eV.", "Without the coupling, by the same functional and shift, absorption would reach 1 per μm at 5.45 eV, which is 0.03 eV above its band gap of 5.42 eV; the spread between polarisations would be 0.11 eV; the index at 589 nm would be 1.79; the Abbe number would be 30.5; a film's efficiency would be 0.0%.", "The remaining notes are on the crystal's structure and ground state.", "The ground state's band edges weren't searched for again with spin–orbit coupling, so its gap with that may be too wide."]}, "run_times": {"this_property": ["r²SCAN single point (36 atoms, 8 k-points): 29 s on 4 vCPUs (AMD EPYC).", "r²SCAN single point (36 atoms, 48 k-points): 18 s on 16 vCPUs (AMD EPYC).", "r²SCAN single point with band energies, 4 runs (36 atoms, 8 k-points): from 14 s (bands at 7 k-points) to 29 s (bands at 29 k-points) on 16 vCPUs (AMD EPYC), summing to 79 s.", "HSE06 single point with band energies (36 atoms, 4 k-points, bands at 9 k-points): 46 s on 32 vCPUs (AMD EPYC).", "r²SCAN+SOC single point with band energies (36 atoms, 8 k-points, with a search for the band edges over many further k-points): 37 s on 16 vCPUs (AMD EPYC).", "r²SCAN+SOC single point with independent-particle optics (36 atoms, 24 k-points, 192-point k-mesh for the optics, 688 bands): 16 min on 16 vCPUs (AMD EPYC).", "r²SCAN single point with independent-particle optics (36 atoms, 24 k-points, 192-point k-mesh for the optics, 344 bands): 2.0 min on 16 vCPUs (AMD EPYC).", "r²SCAN single point with independent-particle optics (36 atoms, 18 k-points, 344 bands, k·p interpolation between the k-points): 4.1 min on 4 vCPUs (AMD EPYC).", "Together these used 6.0 vCPU-hours."]}}